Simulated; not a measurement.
{"formula": "Zr2TiN3", "space_group": "Immm", "property": "electric field gradients and quadrupole couplings", "method": {"name": "r²SCAN", "program": "dft", "known_error": "In our tests on 74 crystals, 83 quadrupole couplings of various elements lay typically 10% from the measured ones, and within 25% four times in five, though small ones can be far off."}, "notes": ["The gradients are for atoms at rest. Vzz is the tensor's principal value of largest size. A coupling is the size of eQVzz/h, for the isotope's tabulated quadrupole moment Q (Stone, IAEA, INDC(NDS)-0833, 2021). A site's number counts its element's sites in the structure's order."], "caution": "Some of these results are doubtful; see the notes after them.", "values": {"sites": {"Zr": {"Vzz_1e21_V_per_m2": -1.27, "asymmetry": 0.38, "isotope": "91Zr", "quadrupole_coupling_size_MHz": 5.42, "highest_NQR_line_MHz": 1.58}, "Ti": {"Vzz_1e21_V_per_m2": 1.17, "asymmetry": 0.3, "isotope": "49Ti", "quadrupole_coupling_size_MHz": 7.0, "highest_NQR_line_MHz": 1.49}, "N1": {"Vzz_1e21_V_per_m2": 1.91, "asymmetry": 0.13, "Vzz_axis": "along b (towards a neighbouring Ti)", "isotope": "14N", "quadrupole_coupling_size_MHz": 0.944, "highest_NQR_line_MHz": 0.74}, "N2": {"Vzz_1e21_V_per_m2": -0.93, "asymmetry": 0.24, "Vzz_axis": "along b (towards a neighbouring Zr)", "isotope": "14N", "quadrupole_coupling_size_MHz": 0.458, "highest_NQR_line_MHz": 0.371}}}, "structure": {"cell": {"a": 3.17, "b": 4.494, "c": 9.503}, "sites": [["Zr", "4i", 0, 0, 0.3354], ["Ti", "2a", 0, 0, 0], ["N", "2d", 0.5, 0, 0.5], ["N", "4j", 0.5, 0, 0.1604]], "relaxed_in": "r²SCAN", "starting_structure": "a calculated one from the Alexandria database"}, "ground_state": {"method": "r²SCAN", "program": "dft", "energy_above_hull_meV_per_atom": 63, "magnetic_order": "none"}, "notes_on_the_results": {"notes": ["By Löwdin's projections, N1's p orbital along the axis of Vzz holds 1.40 electrons, and the two across it 1.44 each on average; N2's p orbital along the axis of Vzz holds 1.44 electrons, and the two across it 1.43 each on average. These counts move charge from anions to cations, so they compare only between sites with like neighbours, and to about 0.03 electron. In our tests an imbalance of under 0.2 electron followed the gradient poorly.", "At Zr and Ti, a coarser mesh of k-points may change the gradient by up to a quarter, or by 0.04 × 10²¹ V/m² where it is small."]}, "run_times": {"this_property": ["r²SCAN single point with electric field gradients (6 atoms, 6,000 k-points): 12 s on 16 vCPUs (AMD EPYC).", "r²SCAN single point with electric field gradients (6 atoms, 2,880 k-points): 20 s on 4 vCPUs (AMD EPYC).", "r²SCAN single point (6 atoms, 1,296 k-points): 14 s on 4 vCPUs (AMD EPYC).", "Together these used 5.5 vCPU-minutes."]}}